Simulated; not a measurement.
{"formula": "SrSnS2", "space_group": "Pmc2_1", "property": "effective masses", "method": {"name": "r²SCAN+rVV10 without spin–orbit coupling or phonons, as the bare bands' conductivity masses, averaged over each edge's carriers at 300 K", "program": "The DFT code and BoltzTraP2 26.3.1", "known_error": "In our tests against HSE06 with spin–orbit coupling, r²SCAN's mean masses were 8% off for the electrons of 12 semiconductors and 13% off for the holes of nine, which were mostly too light."}, "notes": ["A carrier's mass is the harmonic mean over directions.", "The distance to the next band is the least at one k-point, among the states within 0.1 eV of the edge.", "Coordinates of k are in the reciprocal axes of the conventional cell."], "caution": "The crystal's structure or ground state is in some doubt; see the notes after the results.", "values": {"electron_mass_mₑ": 0.23, "electron_masses_by_direction_mₑ": {"along b": 0.18, "along a": 0.19, "along c": 0.47}, "electron_density_of_states_mass_mₑ": 0.24, "effective_density_of_conduction_states_at_300_K_per_cm3": 3e+18, "conduction_bottom_at": "zone-boundary point k = (0, 0.5, 0)", "distance_to_the_next_conduction_band_eV": 0.47, "hole_mass_mₑ": 0.37, "hole_masses_by_direction_mₑ": {"along b": 0.31, "along a": 0.39, "along c": 0.45}, "hole_density_of_states_mass_mₑ": 0.48, "effective_density_of_valence_states_at_300_K_per_cm3": 8.3e+18, "valence_top_at": "zone-boundary point k = (0.5, 0, 0)", "distance_to_the_next_valence_band_eV": 0.1}, "structure": {"cell": {"a": 4.21, "b": 4.154, "c": 11.487}, "sites": [["Sr", "2a", 0, 0.1805, 0], ["Sn", "2b", 0.5, 0.3737, 0.2375], ["S", "2a", 0, 0.2282, 0.7315], ["S", "2b", 0.5, 0.3173, 0.4535]], "relaxed_in": "r²SCAN+rVV10", "starting_structure": "a calculated one from the Open Quantum Materials Database"}, "ground_state": {"method": "r²SCAN+rVV10", "program": "dft", "energy_above_hull_meV_per_atom": 18, "magnetic_order": "none"}, "notes_on_the_results": {"notes": ["The remaining notes are on the crystal's structure and ground state.", "The crystal lies 18 meV per atom above another structure of this formula, one built by analogy with a form of BaSnS₂, in space group P2_1/c.", "At its size, the gap in r²SCAN+rVV10 is typically 20 to 40% too narrow, by our tests, and can be under half the real one."]}, "run_times": {"this_property": ["r²SCAN+rVV10 single point with band energies (8 atoms, 50 k-points, bands at 60 k-points): 30 s on 4 vCPUs (Intel Xeon).", "r²SCAN+rVV10 single point with band energies, 5 runs (8 atoms, 50 k-points): from 8 s (bands at 175 k-points) to 26 s (bands at 320 k-points) on 16 vCPUs, summing to 79 s.", "BoltzTraP2, band interpolation and Boltzmann transport (8 atoms, 4 bands, 549 irreducible k-points): 21 s on 4 vCPUs (Intel Xeon).", "Together these used 24 vCPU-minutes."]}}